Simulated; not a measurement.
{"formula": "AsSe2", "space_group": "C2/m", "property": "dielectric response", "method": {"name": "r²SCAN perturbation theory for the field, and r²SCAN+rVV10 finite displacements for the vibrations, at 0 K", "program": "dft", "known_error": "In our tests against measurements, in r²SCAN, electronic permittivities of main-group and closed-shell compounds were typically 4% too high (65 crystals)."}, "notes": ["In our tests on crystals that have gaps under 1.5 eV and no Pb or Bi, the electronic permittivity was up to 40% off.", "The indices and the reflectance, at normal incidence, hold well below the gap and above the vibrations, and the polarisability is by Clausius and Mossotti's relation. A single permittivity is a mean over directions, and the single index and the reflectance follow from the mean electronic permittivity. The principal indices are listed lowest first, and the birefringence is their spread.", "Tensors have x along a and y in the plane of a and b, and a Born tensor is that of the atom at its site's listed position, with a row for each direction of the field. An element's sites are numbered in the structure's order.", "The listed frequencies are harmonic, at Γ and transverse, with each degenerate set given once, and a negative one is imaginary. Stability away from Γ wasn't calculated."], "caution": "Some of these results are doubtful; see the notes after them.", "values": {"static_permittivity": null, "electronic_permittivity": 13.4, "ionic_permittivity": null, "refractive_index": 3.66, "principal_refractive_indices": [2.706, 3.727, 4.359], "birefringence": 1.653, "reflectance_below_the_gap": 0.326, "electronic_polarisability_Å3_per_formula_unit": 14.7, "static_permittivity_tensor": null, "electronic_permittivity_tensor": [[13.8, 0, 0.74], [0, 19.0, 0], [0.74, 0, 7.41]], "born_charges_e": [{"site": "As", "mean": 4.46, "tensor": [[4.18, 0, 1.36], [0, 7.76, 0], [0.59, 0, 1.44]]}, {"site": "Se1", "mean": -2.34, "tensor": [[-2.54, 0, 0.03], [0, -3.45, 0], [-0.18, 0, -1.04]]}, {"site": "Se2", "mean": -2.12, "tensor": [[-1.64, 0, -1.39], [0, -4.31, 0], [-0.41, 0, -0.4]]}], "infrared_active_frequencies_cm-1": [-78, 90, 116, 139, 166, 281], "permittivity_that_each_adds": null, "other_optical_frequencies_cm-1": [-16, 64, 74, 119, 148, 164, 197, 263, 265], "highest_polar_longitudinal_frequency_cm-1": 287}, "structure": {"cell": {"a": 14.973, "b": 3.851, "c": 5.711, "beta": 111.29}, "sites": [["As", "4i", 0.1567, 0, 0.0564], ["Se", "4i", 0.2096, 0, 0.7109], ["Se", "4i", 0.4726, 0, 0.1706]], "relaxed_in": "r²SCAN+rVV10", "starting_structure": "a calculated one from the Alexandria database"}, "ground_state": {"method": "r²SCAN+rVV10", "program": "dft", "energy_above_hull_meV_per_atom": 41, "magnetic_order": "none"}, "notes_on_the_results": {"notes": ["Light that passes straight through the layers has indices of 3.706 and 4.359, which differ by 0.654. The least direct gap is only 1.19 eV in r²SCAN+rVV10, whose gaps are usually too narrow, so the electronic permittivity and the figures that grow with it may be too large. In our tests r²SCAN's ε∞ was 7% above measurement in GaAs, but 29% in Cu₂O, whose band edge has d states.", "The static permittivity is too unsure to count as a result. A vibration at Γ is imaginary, at 78i cm⁻¹, so in r²SCAN+rVV10 the crystal would distort, unless zero-point motion or heat holds it. The ions' response holds only at a minimum. Moving the atoms along the vibration at 78i cm⁻¹ would lower the space group to C2. From the electrons and the real vibrations alone, the static permittivity would be 19.0 along b, and from 7.70 to 23.7 in the plane of a and c, with a mean of 16.8. That leaves out a polar vibration that came out imaginary or at zero, so a real crystal's value may be far higher for a field along that vibration's dipole.", "The lowest optical vibration's kinetic energy is 67% As and 33% Se, and the highest one's 55% As and 45% Se.", "By site, the lowest vibration's kinetic energy is 67% As, 21% Se2 and 12% Se1.", "The structure's symmetry forbids piezoelectricity.", "The remaining notes are on the crystal's structure and ground state.", "Another structure of this formula, one from Alexandria in space group C2, lies 26 meV per atom below the crystal.", "At its size, the gap in r²SCAN+rVV10 is typically 20 to 40% too narrow, by our tests, and can be under half the real one."]}, "run_times": {"this_property": ["r²SCAN+rVV10 finite-difference Γ-point phonons with their ground state (6 atoms, 196 k-points): 60 s on 16 vCPUs (AMD EPYC).", "r²SCAN DFPT permittivity and Born charges with their ground state (6 atoms, 196 k-points, 1,176-point k-mesh for the density and further k-points of its own for the field's response): 83 s on 16 vCPUs (AMD EPYC).", "Together these used 38 vCPU-minutes."]}}